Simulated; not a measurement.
{"formula": "Ba2NiPdZn6", "space_group": "Fm-3m", "property": "optical response and colour of a metal", "method": {"name": "r²SCAN", "program": "dft", "known_error": "In our tests on 21 metals, its reflectance near 633 nm missed the measured one by 4 percentage points in the median, but by 19 to 28 in copper, TiN and AuAl₂, and in an earlier test by 38 in VN."}, "notes": ["The spectrum is that of independent particles, without local fields or spin–orbit coupling. The free electrons' damping isn't calculated, but taken as 0.1 eV. The transitions between bands are smeared by 0.1 eV, and their lifetimes, which would smooth peaks and dips, are left out.", "A reflectance is a flat surface's at normal incidence, and the colour is that of its mirror reflection in daylight. They and ε are means over polarisations. The film is free-standing and has that mean ε, and the sunlight is AM1.5G. The sphere is far smaller than the wavelength, and a value for a range is a mean over photon energy.", "The lowest plasmon is taken as the first energy at which ε₁ rises through zero with an ε₂ under 2, or under 5 if that zero is sharp. The strongest peak of energy loss can lie far higher. Over 8 eV ε₁ often grazes zero, so the plasmon can be many eV wide, and another zero could have counted. Its energy hasn't been tested against measurement."], "structure": {"cell": {"a": 9.607}, "sites": [["Ba", "8c", 0.25, 0.25, 0.25], ["Ni", "4a", 0, 0, 0], ["Pd", "4b", 0.5, 0.5, 0.5], ["Zn", "24e", 0.242, 0, 0]], "relaxed_in": "r²SCAN", "starting_structure": "a calculated one from the Alexandria database"}, "values": {"unscreened_plasma_energy_of_free_electrons_eV": 2.89, "lowest_plasmon_eV": 10.56, "interband_onset_eV": null, "reflectance_percent": {"450 nm": 56, "550 nm": 53, "633 nm": 42, "650 nm": 41}, "permittivity_at_633_nm": {"ε1": 12, "ε2": 13}, "interband_ε2": {"0.5 eV": 32, "0.75 eV": 31, "1 eV": 6.4, "1.25 eV": 5.1, "1.5 eV": 11, "2 eV": 14, "3 eV": 10, "5 eV": 5.9}, "colour_CIELAB": {"L*": 77, "a*": -8, "b*": -4, "C*": 9}, "sunlight_absorbed_by_an_opaque_piece_percent": 51, "daylight_through_a_10_nm_film_percent": 20, "absorption_of_a_small_sphere_in_water_um2_per_um3": {"400 to 700 nm": 15, "700 to 1350 nm": 8.7}, "mean_interband_ε2_from_800_to_2500_nm": 16}, "ground_state": {"method": "r²SCAN", "program": "dft", "energy_above_hull_meV_per_atom": 57, "magnetic_order": "none"}, "notes_on_the_results": {"notes": ["The mean ε₁ first rises through zero at 1.15 eV, but with an ε₂ of 5.3 that is too damped to count as a plasmon. The lowest zero that is sharp, or has little loss, is the plasmon at 10.56 eV.", "Up to 8 eV, the mean ε₂ of the transitions between bands has a local peak of 26 at 2.3 eV. It is already over 1 at 0.3 eV, the lowest energy that is looked at, so no onset is given. A clear window, in which it stays under 1 just above the plasmon, is looked for only where the plasmon lies under 5 eV.", "Between 0.5 and 5 eV, a small sphere of it in water absorbs with its most prominent peak at 1.09 eV, where its cross-section for each volume is 21 μm² per μm³ and ε is −3.1 + 5.6i. By 5 eV that cross-section has risen further, to 91. The sphere's plasmon needs ε₁ near −3.5 and a small ε₂."]}, "run_times": {"this_property": ["r²SCAN single point with independent-particle optics (10 atoms, 7×7×7 k-mesh, 148 bands, k·p interpolation between the k-points): 62 s on 4 vCPUs (AMD EPYC)."]}}